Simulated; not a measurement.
{"series": "Capture at the levels of Si_C–C_i in diamond", "what_changes": "the charge", "about": "These values are gathered from the members' own records, and the series may have further members that aren't given here. A pair of members is compared in the methods that have both. The methods disagree on it if two put it in opposite orders, each by more than any stated margin, and it's otherwise too close to tell if one is within that margin. Signs are counted likewise. A percentage is null where the mean size is within the margin. Agreement between methods doesn't show that they're right.", "quantities": [{"quantity": "the level above the valence band, in eV", "methods_and_checks": ["DFT, in supercells of 120 to 224 sites, with the screened hybrid HSE06, r²SCAN with 1/ε∞ of exact exchange (DD-r²SCAN), the middle-range hybrid HISS and plain r²SCAN. Each has its own band edges and its own curves, along the line between the two charges' minima. A small v is a vacancy. HSE06's levels passed their lab check, missing 55 measured ones, mostly in Si, Ge and GaN, by 0.13 eV on average (10% of the gap), while HISS's and r²SCAN's failed it. HSE06's differences within a host missed by 0.14 eV, nearly their own mean size, its only three in oxides were about 0.4 eV too shallow, and no gate oxide or silicon nitride was checked."], "members": [{"member": "(+1/0)", "note": "Its own record has further notes.", "HSE06": 0.95, "DD-r²SCAN": 0.95, "HISS": 1.14, "r²SCAN": 0.45}, {"member": "(0/-1)", "note": "Its own record has further notes.", "HSE06": 2.5, "DD-r²SCAN": 2.72, "HISS": 2.94, "r²SCAN": 2.07}], "agreement": {"margin": 0.03, "all methods": {"on_each_member's_sign": {"agree": 2, "disagree": 0}, "on_each_pair's_order": {"disagree": 0}}, "DD-r²SCAN against HSE06": {"on_each_member's_sign": {"agree": 2, "disagree": 0}, "on_each_pair's_order": {"disagree": 0}, "mean_difference": 0.11, "mean_absolute_difference_as_percent_of_the_mean_size": 6.4, "mean_absolute_difference_in_changes_between_members_as_percent_of_their_mean_size": 14.2}, "HISS against HSE06": {"on_each_member's_sign": {"agree": 2, "disagree": 0}, "on_each_pair's_order": {"disagree": 0}, "mean_difference": 0.315, "mean_absolute_difference_as_percent_of_the_mean_size": 18.3, "mean_absolute_difference_in_changes_between_members_as_percent_of_their_mean_size": 16.1}, "r²SCAN against HSE06": {"on_each_member's_sign": {"agree": 2, "disagree": 0}, "on_each_pair's_order": {"disagree": 0}, "mean_difference": -0.465, "mean_absolute_difference_as_percent_of_the_mean_size": 27.0, "mean_absolute_difference_in_changes_between_members_as_percent_of_their_mean_size": 4.5}}}, {"quantity": "the mean of the two charges' relaxation energies, in eV", "methods_and_checks": ["DFT, in supercells of 120 to 224 sites, with the screened hybrid HSE06, r²SCAN with 1/ε∞ of exact exchange (DD-r²SCAN), the middle-range hybrid HISS and plain r²SCAN. Each has its own band edges and its own curves, along the line between the two charges' minima. A small v is a vacancy. These missed their lab check: 20 in HSE06, mostly in GaN, were too large by 0.17 eV on average (53% of their mean), as an offset and not a factor, though changes within a host were good to 28%."], "members": [{"member": "(+1/0)", "note": "Its own record has further notes.", "HSE06": 0.12, "DD-r²SCAN": 0.13, "HISS": 0.13, "r²SCAN": 0.12}, {"member": "(0/-1)", "note": "Its own record has further notes.", "HSE06": 0.63, "DD-r²SCAN": 0.8, "HISS": 0.87, "r²SCAN": 0.67}], "agreement": {"margin": 0.03, "all methods": {"on_each_member's_sign": {"agree": 2, "disagree": 0}, "on_each_pair's_order": {"disagree": 0}}, "DD-r²SCAN against HSE06": {"on_each_member's_sign": {"agree": 2, "disagree": 0}, "on_each_pair's_order": {"disagree": 0}, "mean_difference": 0.09, "mean_absolute_difference_as_percent_of_the_mean_size": 24.0, "mean_absolute_difference_in_changes_between_members_as_percent_of_their_mean_size": 31.4}, "HISS against HSE06": {"on_each_member's_sign": {"agree": 2, "disagree": 0}, "on_each_pair's_order": {"disagree": 0}, "mean_difference": 0.125, "mean_absolute_difference_as_percent_of_the_mean_size": 33.3, "mean_absolute_difference_in_changes_between_members_as_percent_of_their_mean_size": 45.1}, "r²SCAN against HSE06": {"on_each_member's_sign": {"agree": 2, "disagree": 0}, "on_each_pair's_order": {"disagree": 0}, "mean_difference": 0.02, "mean_absolute_difference_as_percent_of_the_mean_size": 5.3, "mean_absolute_difference_in_changes_between_members_as_percent_of_their_mean_size": 7.8}}}, {"quantity": "the classical barrier to capturing a hole, in eV, where the level is in the gap and the curves give one under 2.5", "methods_and_checks": ["DFT, in supercells of 120 to 224 sites, with the screened hybrid HSE06, r²SCAN with 1/ε∞ of exact exchange (DD-r²SCAN), the middle-range hybrid HISS and plain r²SCAN. Each has its own band edges and its own curves, along the line between the two charges' minima. A small v is a vacancy. These missed their lab check: half of 16 in HSE06 were 0.12 to 2.3 eV where the measured activation energy is under 0.09, so a high one doesn't show that the real capture is slow."], "members": [{"member": "(+1/0)", "note": "Its own record has further notes."}, {"member": "(0/-1)", "note": "Its own record has further notes. HSE06's is not found, as too few points count. r²SCAN's rests on an extended curve."}]}]}